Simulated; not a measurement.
{"formula": "CeMg2Rh3", "space_group": "P-3m1", "property": "orbital make-up of the electronic states", "method": {"name": "r²SCAN, with Löwdin's projections of the states", "program": "our DFT code", "known_error": "In our tests on 61 crystals, our DFT code and VASP agreed within 0.05 eV on a centre and 1 point on a share nine times in ten, but another choice of orbitals often changes a share by 10 to 60% of itself, and typically moves a centre by 0.1 eV, or by 0.3 for an early metal's d and 0.7 for a metal's p."}, "notes": ["Our DFT code projects the states on free atoms' orbitals, made orthogonal by Löwdin's method, and our own script averages over energy, so counts and shares are approximate.", "A shell's centre is the mean energy of the middle 80% of its filled states, over all its element's atoms, and its marks are the means around their 10% and 90% points. Its count includes its share of the bonds, so a formally empty shell has one too.", "Energies are from the Fermi level, and states are counted down to −12 eV, or −17 for Ce 5d. A shell may have gaps between its marks, so its centre is a mean and needn't be a level. Weight in a distant band can pull a mark far out, and the centre too.", "Densities of states are of both spins, and are converged to about 5%, except beside narrow peaks and in dips. Those at the Fermi level are averaged over about 0.1 eV, so beside a steep edge they take in its tail.", "The rest of the states lies in shells that aren't named, such as most elements' outer s, or in no orbital, as between the atoms. Most metals' empty p shells aren't projected on, so their neighbours' counts and shares take in part of that weight.", "The d shell of Ce is wide enough to take in part of the neighbours' states, so its weight in the filled states and at the Fermi level can be too high.", "These states are calculated without spin–orbit coupling, which would split Ce 4f.", "The remaining notes are on the crystal's structure and ground state.", "r²SCAN leaves the 4f electron of trivalent Ce at the Fermi level, which can make an insulator a metal. A partly filled 4f shell has several states in r²SCAN, and a calculation can end in one that is up to 0.1 eV per atom above the lowest."], "structure": {"cell": {"a": 4.593, "c": 5.518}, "sites": [["Ce", "1a", 0, 0, 0], ["Mg", "2d", "1/3", "2/3", 0.3531], ["Rh", "1b", 0, 0, 0.5], ["Rh", "2d", "1/3", "2/3", 0.8324]], "relaxed_in": "r²SCAN", "starting_structure": "a calculated one from the Alexandria database"}, "values": {"filled_shells": {"Ce 5d": {"electrons_per_atom": 2.8, "centre_eV": -3.25, "lower_mark_eV": -4.6, "upper_mark_eV": -1.2}, "Ce 4f": {"electrons_per_atom": 1.1, "centre_eV": -1.89, "lower_mark_eV": -3.3, "upper_mark_eV": -0.3}, "Rh 4d": {"electrons_per_atom": 8.5, "centre_eV": -2.57, "lower_mark_eV": -4.0, "upper_mark_eV": -1.3}}, "states_at_the_fermi_level_per_eV_per_atom": 0.34, "mean_states_per_eV_per_atom_in_ranges_from_the_fermi_level": {"−1.5 to 0 eV": 0.5, "−0.3 to 0 eV": 0.31, "0 to 0.3 eV": 0.66, "0 to 1.5 eV": 1.92}, "shares_at_the_fermi_level_percent": {"Ce 4f": 29, "Rh 4d": 25, "Ce 5d": 18, "the rest": 28}, "states_at_the_fermi_level_per_eV_per_atom_of_its_element": {"Ce 5d": 0.36, "Ce 4f": 0.59, "Rh 4d": 0.17}}, "ground_state": {"method": "r²SCAN", "program": "our DFT code", "energy_above_hull_meV_per_atom": 0, "magnetic_order": "none"}, "notes_on_the_results": {"notes": ["Within 1.5 eV of the Fermi level the density of states, per eV and atom and averaged over about 0.1 eV, is highest (4.18) at +0.80 eV. It stays above half of that from +0.33 to +0.93 eV. Within 1.5 eV of the Fermi level it is lowest (0.29) at −0.35 eV."]}, "run_times": {"this_property": ["Our DFT code, r²SCAN single point with density of states (6 atoms, 567 k-points, 3,468-point k-mesh for the density of states): 20 s on 16 vCPUs (Intel Xeon)."]}}